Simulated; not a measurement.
{"formula": "Y2WO6", "space_group": "P4_2/mnm", "property": "Bader charges", "method": {"name": "r²SCAN, with Bader's analysis of the density", "program": "our DFT code", "known_error": "In our tests on over 100 crystals, our DFT code's and VASP's mean charges of an element differed by 0.01 e in the median, and by about 0.3 e at most, in perchlorates, where our DFT code's match a calculation with all the electrons."}, "notes": ["A Bader charge is not an oxidation state: in a salt it's usually smaller, and in an alloy it also counts how the atoms share the space.", "Our own script averages the atoms' charges, and gives any maximum of the density on a bond between two like atoms of a non-metal or metalloid to those atoms.", "The values leave out spin–orbit coupling.", "The remaining notes are on the crystal's structure and ground state.", "In a wide-gap oxide of Ti, V, Nb, Ta, Mo or W, the gap in r²SCAN is typically 0 to 15% below the measured edge of absorption, by our tests."], "values": {"mean_charges_e": {"Y": 2.28, "W": 3.2, "O": -1.29}, "mean_basin_volumes_Å3": {"Y": 12.6, "W": 8.6, "O": 14.7}}, "structure": {"cell": {"a": 4.957, "c": 9.911}, "sites": [["Y", "4e", 0, 0, 0.3325], ["W", "2a", 0, 0, 0], ["O", "4f", 0.2748, 0.2748, 0], ["O", "8j", 0.3161, 0.3161, 0.3554]], "relaxed_in": "r²SCAN", "starting_structure": "a calculated one from the Alexandria database"}, "ground_state": {"method": "r²SCAN", "program": "our DFT code", "energy_above_hull_meV_per_atom": 95, "magnetic_order": "none"}, "notes_on_the_results": {"notes": ["The remaining notes are on the crystal's structure and ground state.", "The crystal lies 95 meV per atom above another structure of this formula, one from the Materials Project in space group P2/c."]}, "run_times": {"this_property": ["Our DFT code, r²SCAN single point with Bader charges (18 atoms, 192 k-points): 25 s on 4 vCPUs (AMD EPYC)."]}}